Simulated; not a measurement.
{"formula": "La2O3", "space_group": "P-3m1", "property": "band gap", "method": {"name": "HSE06, without phonons or spin–orbit coupling, but for the values that name the coupling", "program": "dft"}, "values": {"band_gap_eV": 5.29, "gap_type": "indirect", "valence_top_at": "L", "conduction_bottom_at": "K", "least_direct_gap_eV": 5.42, "least_direct_gap_at": "K", "band_gap_with_spin_orbit_eV": 5.27}, "measured": ["The measured band gap is 5.5 eV, at an unstated temperature, by optical measurements, taken here to be of the form with space group P-3m1 (quoted by Gillen et al., arXiv:1208.0503, 2012).", "A measured gap includes the effects of vibrations and of spin–orbit coupling, which usually narrow it, and an optical one is lower again by the exciton's binding. Where the gap is indirect, a value that isn't said to be direct or indirect may be the lowest direct gap.", "Measured: band gap 6.0 eV (indirect, approximate).", "Measured: band gap 6.0 eV (approximate).", "Measured on La2O3 (C-form, Ia-3): optical gap 5.6 eV (film, onset of strong absorption, UV absorption edge)."], "structure": {"cell": {"a": 3.935, "c": 6.126}, "sites": [["La", "2d", "1/3", "2/3", 0.2461], ["O", "1a", 0, 0, 0], ["O", "2d", "1/3", "2/3", 0.6461]], "relaxed_in": "r²SCAN", "starting_structure": "a calculated one from the Materials Project"}, "ground_state": {"method": "r²SCAN", "program": "dft", "energy_above_hull_meV_per_atom": 0, "band_gap_eV": 4.23, "magnetic_order": "none"}, "notes_on_the_results": {"notes": ["The gap with spin–orbit coupling is HSE06's, less the 0.02 eV that the coupling takes from the gap in r²SCAN on this structure."], "on_the_method": {"known_error": "In our tests on crystals other than halides to which it gave 4 to 6 eV, HSE06 missed 14 measured band gaps by 0.4 eV on average, nearly always too narrow, and 28 edges of absorption by as much, either way."}}, "run_times": {"this_property": ["HSE06 single point with band energies (5 atoms, 75 k-points, bands at 5 k-points): 12 s on 16 vCPUs (AMD EPYC).", "r²SCAN+SOC single point with band energies (5 atoms, 144 k-points, with a search for the band edges): 25 s on 16 vCPUs (AMD EPYC).", "Together these used 9.9 vCPU-minutes.", "Of these, the runs added for a study of the band edges with spin–orbit coupling used 6.7 vCPU-minutes."]}}